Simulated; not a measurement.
{"step": "CO2* → CO* + O*", "face": "NiSi(111)", "about": "Part of a network of reactions for the thermal atomic layer deposition of NiSi on itself. The slab was cut from the crystal at rev-vdW-DF2's lattice (a = 5.156, b = 3.364, c = 5.600 Å), and is 8.2 Å thick, with its lowest 57% of atoms held and Ni and Si outermost. In rev-vdW-DF2 it had the lowest surface energy, by only 1 to 3%, of 39 endings of 9 low-index faces that aren't polar, each in its smallest cell, at chemical potentials midway between those of the film's equilibria with its two neighbouring solids. In rev-vdW-DF2's tests of this slab with Cl, CO and an adatom, a finer k-mesh than the energies' moved an energy of adsorption by up to 0.01 eV (0.8%), a wider cell (where the site was the same) by 0.009 eV (0.7%), and more held layers by 0.03 eV (2.3%), where the percentages are of those energies' mean size.", "method": "Plane-wave PAW DFT in our DFT code. rev-vdW-DF2 made the structures and vibrations, from starts that learned potentials proposed, and r²SCAN+rVV10, optB88-vdW and RPBE are single points on those structures. optB88-vdW is close kin to rev-vdW-DF2, so their agreement shows little, and RPBE has no dispersion, so it binds large fragments too weakly. A star marks what is adsorbed. Each fragment is alone in its cell on a clean face, where a film that grows is crowded and rough. Energies are electronic, with no zero-point energy unless they say so. The slab is Ni42Si48, with its lowest 51 atoms held, in a cell of 1.16 nm² by 25 Å, with a dipole correction. Its k-mesh is 2×2 shifted for structures and 3×3 shifted for energies, which are extrapolated from a Gaussian smearing of 0.2 eV. Each energy had a search for lower electronic states. rev-vdW-DF2's also tested for a magnet, and the other methods have spin only where it found one. Wavenumbers are with the slab held still, so by the reduced mass the stretch of a bond to one of its atoms is too low, by up to about half where that atom is much the lighter. Reactants and products are each at their lowest found, and apart, from runs that aren't among those timed here. Free molecules and solids were relaxed in rev-vdW-DF2 too, in cells and meshes of their own, and each method has one cutoff for them and the slab. Atoms count as bonded within 1.22 times the sum of their covalent radii plus 0.1 Å, and hollows of different stacking aren't told apart.", "search": "The learned potential PET-MAD began 18 scans and 40 guesses with the bonds half made, and refined the lowest, which it also tried at 24 other places. Another learned potential climbed from 32 copies of the lowest tops. DFT tried 3 of the lowest paths, and a lower one may exist. Moves between sites and conformers are taken to be faster than the step. One calculator jumped between all these structures, which is the likely cause of any warning on its trajectory's energy.", "known_errors": ["Against 15 barriers of small molecules on Ru, Rh, Ir and NiAl, derived from measurements (three are those of functionals that match molecular beams, one of them RPBE), the mean absolute error was 0.41 eV (46% of the mean size) in rev-vdW-DF2, 0.50 (55%) in r²SCAN+rVV10, 0.35 (39%) in optB88-vdW and 0.16 (18%) in RPBE. On average rev-vdW-DF2 put the 7 from the gas 0.56 eV (77%) too low, the 5 splittings on the surface 0.29 eV (31%) too low and the 3 recombinations 0.28 eV (22%) too high. In rev-vdW-DF2, 29 differences between them of over 0.2 eV (0.87 on average) were 58% off, and 86% had the right sign. So rev-vdW-DF2 missed our pass mark (0.2 eV and 25%, with differences under 50% off and 85% right in sign). RPBE met it. Trends between faces are barely tested. No measured case had a halogen, a precursor or a large ligand, or was on Mo or a silicide.", "A random 162 steps were searched again on PET-MAD alone, about three times as hard and from another seed. In rev-vdW-DF2 its top was over 0.1 eV lower (about 14% of a typical barrier) in 24, and that much higher in 11. Only 10 of the lower ones were converged saddles that lead to the products, and those were at most 0.5 eV lower.", "As a test of the program alone, VASP made r²SCAN+rVV10 single points on the same structures for 1099 steps of smaller fragments without spin. Its barriers differed from our DFT code's by a mean 0.004 eV (0.6% of their mean size), and by at most 0.03."], "outcome": "The top is a saddle that was converged on DFT's forces, with a negative curvature along its mode. DFT relaxations from its two sides gave the structures before and after it. Those could stop at 0.05 eV/Å, so either may be a shelf and no true minimum.", "top_above_the_reactants_eV": {"rev-vdW-DF2": 0.54, "r²SCAN+rVV10": 0.59, "optB88-vdW": 0.53, "RPBE": 0.55, "range": "0.06 eV, 11% of their mean size (0.06 eV without RPBE)"}, "top_above_the_free_molecule_eV": {"rev-vdW-DF2": -0.35, "r²SCAN+rVV10": -0.48, "optB88-vdW": -0.41, "RPBE": 0.25, "range": "0.73 eV, 196% of their mean size (0.13 eV without RPBE)", "signs": "differ, but only by RPBE's"}, "reaction_energy_eV": {"rev-vdW-DF2": -0.64, "r²SCAN+rVV10": -0.68, "optB88-vdW": -0.67, "RPBE": -0.59, "range": "0.09 eV, 14% of their mean size (0.04 eV without RPBE)", "signs": "agree"}, "rates": {"about": "By transition-state theory, at kT/h over the highest in free energy of the top and the two sides, with no tunnelling, diffusion or count of equivalent paths. Where two fragments meet, a constant is per site, and is to be multiplied by both coverages. The adsorbate's atoms vibrate harmonically on a rigid slab, with imaginary modes and those under 50 cm⁻¹ raised to that, which understates the entropy of what is loosely bound.", "°C": [200, 300, 400], "forward": {"rev-vdW-DF2_zero_point_change_to_the_top_eV": -0.05, "rev-vdW-DF2_prefactor_over_the_top_at_300_°C_per_s": "1.9e+13", "log10_rate_constant_per_s": {"rev-vdW-DF2": [7.9, 8.9, 9.6], "r²SCAN+rVV10": [7.5, 8.5, 9.3], "optB88-vdW": [8.1, 9.1, 9.8], "RPBE": [7.9, 8.9, 9.6], "range": [0.6, 0.6, 0.5], "range_without_RPBE": [0.6, 0.6, 0.5]}}, "backward": {"rev-vdW-DF2_zero_point_change_to_the_top_eV": -0.01, "rev-vdW-DF2_prefactor_over_the_top_at_300_°C_per_s": "1.2e+13", "log10_rate_constant_per_s": {"rev-vdW-DF2": [0.6, 2.8, 4.3], "r²SCAN+rVV10": [-0.3, 2.1, 3.8], "optB88-vdW": [0.4, 2.7, 4.2], "RPBE": [1.1, 3.2, 4.7], "range": [1.4, 1.1, 0.9], "range_without_RPBE": [0.9, 0.7, 0.5]}}, "from_the_gas": {"about": "Of an ideal gas that is trapped at every collision, and then either leaves or takes this step, on 15 sites a nm².", "collisions_per_site_and_s_at_10_Pa": [12000.0, 11000.0, 10000.0], "log10_chance_per_collision": {"rev-vdW-DF2": [0.0, -0.1, -0.3], "r²SCAN+rVV10": [0.0, 0.0, 0.0], "optB88-vdW": [0.0, 0.0, -0.1], "RPBE": [-5.3, -4.8, -4.4], "range": [5.3, 4.8, 4.4], "range_without_RPBE": [0.0, 0.1, 0.3]}}}, "in_rev-vdW-DF2": {"apart": {"CO2*": "O to 1 Si; C to 1 Si", "CO*": "C to 2 Si", "O*": "O to 2 Si"}, "along_the_path": {"before": {"eV_against_the_top_on_the_structures_mesh": -0.32, "parting_O1–C2_Å": 1.39, "bonded": "O to 1 Si; C to 1 Ni and 1 Si"}, "top": {"eV_against_the_top_on_the_structures_mesh": 0.0, "parting_O1–C2_Å": 1.87, "bonded": "O to 1 Si; C to 1 Ni"}, "after": {"eV_against_the_top_on_the_structures_mesh": -0.25, "parting_O1–C2_Å": 2.81, "bonded": "O to 1 Si; C to 1 Ni"}}, "at_the_top": {"bonds_to_the_slab_Å": {"O1–Si(s)": [1.6], "C2–Ni(s)": [1.9]}, "own_bonds_Å": {"C2–O3": 1.16}, "bader_charge_e": -1.35, "bader_charges_e": {"O1": -1.28, "C2": 1.04, "O3": -1.1}, "work_function_eV": {"clean": 4.92, "with_it": 5.58}, "d_band_centre_of_the_bonded_atoms_when_clean_eV": -2.02, "largest_move_of_a_slab_atom_Å": 0.24, "wavenumbers_cm-1": "296i 56 136 163 275 407 444 794 1932", "structure_Å": "O1 0.00 0.00 1.64; C2 0.76 -1.71 1.73; O3 0.89 -2.03 2.84; Si(s) 0.28 0.26 0.08; Ni(s) 1.01 -2.09 -0.12"}}, "notes": ["No barrier was sought between the gas and its adsorbed state."], "run_times": ["a search for a fragment's poses with the learned potential PET-MAD (93 atoms): 633 s on 16 vCPUs (AMD EPYC).", "a search for a step's saddles with the learned potential PET-MAD (93 atoms): 991 s on 16 vCPUs (AMD EPYC).", "rev-vdW-DF2 search for a saddle and its ends in our DFT code, with the learned potential PET-MAD choosing the steps (93 atoms): 991 s on 16 vCPUs (AMD EPYC).", "rev-vdW-DF2 relaxation of a slab in our DFT code (90 atoms): 40 s on 16 vCPUs (AMD EPYC).", "rev-vdW-DF2 single point on a slab in our DFT code, with a search for lower electronic states, 3 runs (90 to 93 atoms): 27 to 380 s each on 16 vCPUs (AMD EPYC).", "r²SCAN+rVV10 single point on a slab in our DFT code, with a search for lower electronic states, 2 runs (90 to 93 atoms): 126 to 181 s each on 16 vCPUs (AMD EPYC).", "optB88-vdW single point on a slab in our DFT code, with a search for lower electronic states, 2 runs (90 to 93 atoms): 44 to 80 s each on 16 vCPUs (AMD EPYC).", "RPBE single point on a slab in our DFT code, with a search for lower electronic states, 2 runs (90 to 93 atoms): 29 to 52 s each on 16 vCPUs (AMD EPYC).", "searches for saddles and their ends with a learned potential, and not DFT (93 atoms): 17 s on one shared H100.", "rev-vdW-DF2 force constants of an adsorbate by finite differences in our DFT code (93 atoms): 303 s on 16 vCPUs (AMD EPYC)."]}